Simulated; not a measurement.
{"formula": "MgHf3N4", "space_group": "Pm-3m", "property": "surface energy and work function", "of": {"face": "(1 1 0)", "termination": "half a plane of Hf2N2, with MgHfN2 at 1.59 Å beneath it as cut"}, "method": {"name": "r²SCAN on a slab", "program": "dft", "known_error": "In our r²SCAN tests, work functions were 0.2 eV too low on average and up to 0.7 (37 faces of 16 crystals), and five elements' mean surface energies within 21% of measurement; compounds' are untested."}, "notes": ["The surface stress is rough: in our test on one face of a metal, it went from 0.8 to 1.9 N/m with the mesh and the thickness.", "The cut leaves half of one plane on each side, and a face that ends in a whole plane can have very different values.", "The cut breaks 28.1 Hf–Hf (3.17 Å), 21.1 Hf–N (2.24 Å) and 7.0 Mg–N (2.24 Å) bonds per nm², for the two new faces together.", "The slab is bare and stoichiometric. A learned potential (PET-OMat) chose its cut and starting positions, from which r²SCAN relaxed it. A reconstruction may have been missed, and no other thickness was tried.", "The values leave out spin–orbit coupling."], "values": {"surface_energy_J_per_m2": 2.4, "work_function_eV": 2.07, "tensile_surface_stress_averaged_over_directions_N_per_m": 1.7, "outer_atoms_move_out_from_slab_middle_A": {"Hf": -0.24, "N": -0.09}}, "structure": {"cell": {"a": 4.486}, "sites": [["Mg", "1a", 0, 0, 0], ["Hf", "3c", 0, 0.5, 0.5], ["N", "1b", 0.5, 0.5, 0.5], ["N", "3d", 0.5, 0, 0]], "relaxed_in": "r²SCAN", "starting_structure": "a calculated one from the Alexandria database", "slab": {"atoms": 32, "thickness_A": 12.7, "surface_cell": {"a": 4.49, "b": 6.34, "gamma": 90.0}}}, "ground_state": {"method": "r²SCAN", "program": "dft", "energy_above_hull_meV_per_atom": 0, "magnetic_order": "none"}, "run_times": {"this_property": ["The learned potential PET-OMat, first guess at the structure, which DFT may not use (8 atoms): 11 s on 4 vCPUs (AMD EPYC).", "The learned potential PET-OMat, screening and relaxations of candidate slabs, 3 runs (at most 112 atoms): from 35 s (1 face) to 55 s (7 faces) on 16 vCPUs (AMD EPYC), summing to 2.1 min.", "r²SCAN relaxation in a fixed cell (24 atoms, 81 k-points, cell with vacuum, 5 steps): 38 s on 4 vCPUs (Intel Xeon 6975P-C).", "r²SCAN single point (24 atoms, 169 k-points, cell with vacuum): 28 s on 16 vCPUs (Intel Xeon).", "r²SCAN single point (8 atoms, 2,535 k-points): 13 s on 4 vCPUs (Intel Xeon 6975P-C).", "r²SCAN relaxation in a fixed cell, 3 runs (cell with vacuum): from 50 s (32 atoms, 54 k-points, 6 steps) to 2.4 min (48 atoms, 36 k-points, 7 steps) on 16 vCPUs (AMD EPYC), summing to 4.6 min.", "r²SCAN single point, 3 runs (cell with vacuum): from 58 s (32 atoms, 117 k-points) to 1.9 min (48 atoms, 78 k-points) on 16 vCPUs (AMD EPYC), summing to 4.4 min.", "r²SCAN single point, 2 runs (8 atoms): 46 s (2,457 k-points) and 48 s (2,574 k-points) on 4 vCPUs (AMD EPYC).", "Together these used 3.2 vCPU-hours.", "These runs were for 4 cuts of its faces together."]}}